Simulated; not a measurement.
{"formula": "AgGaO2", "space_group": "R-3m", "property": "point defect", "of": {"defect": "Nd on Ag's site"}, "method": {"name": "HSE06 supercell at one k-point, with the atoms relaxed from where r²SCAN left them after a search in PBEsol, and corrected for its size, with r²SCAN's changes of energy in a larger supercell of 140 atoms, with the 4f electrons of Nd held in the core, as many as Nd³⁺ has", "program": "VASP 6.6.1, with our DFT code for the band gap and the permittivities, and pydefect 0.10.1 for the correction", "known_error": "This sort of defect wasn't checked systematically, but donors' levels deeper than 0.1 eV were 0.3 eV from measured ones on average, and anion vacancies' 0.5 eV; any level at which the 4f shell of Nd gains or loses an electron is missing, and so is any charge that needs one; those tests had no larger supercell and no relaxation in the hybrid."}, "notes": ["Charges from +2 to 0 were calculated, in a supercell of 72 atoms whose images lie 9.7 Å apart. There, at one mean-value k-point, away from Γ, VASP relaxed eleven defect structures with PBEsol, and then, with r²SCAN, the best at each charge that the defect held. A relaxation stops, often at its first step in the second functional, once it is predicted to gain under 4 meV more in the first or 8 meV in the second, and that gain is counted. One that runs out of steps may have up to 50 meV left. The size correction (after Kumagai and Oba) uses a static permittivity of 8.3 to 11.8 by axis.", "Only the nearest neighbours are listed, so longer bonds may be left out.", "A shallow level's depth isn't the hybrid's own, since the model takes its mass and permittivity from the study in r²SCAN.", "The remaining notes are on the crystal's structure and ground state.", "r²SCAN puts Cu's and Ag's filled d levels too high, so such a compound's gap is typically 0.8 to 1.5 eV too narrow, and can close."], "caution": "Some of these results are doubtful; see the notes after them.", "values": {"host_band_gap_eV": 2.02, "stable_charges": [2, 1, 0], "further_charges_may_be_stable": true, "transition_levels": [{"charges": "+2/+1", "above_valence_band_eV": 1.84, "below_conduction_band_eV": 0.18, "kind": "shallow donor"}, {"charges": "+1/0", "above_valence_band_eV": 1.98, "below_conduction_band_eV": 0.04, "kind": "shallow donor"}]}, "structure": {"cell": {"a": 2.984, "c": 18.626}, "sites": [["Ag", "3a", 0, 0, 0], ["Ga", "3b", 0, 0, 0.5], ["O", "6c", 0, 0, 0.1128]], "relaxed_in": "r²SCAN", "starting_structure": "a calculated one from the Open Quantum Materials Database"}, "ground_state": {"method": "r²SCAN", "program": "our DFT code", "energy_above_hull_meV_per_atom": 0, "magnetic_order": "none"}, "notes_on_the_results": {"notes": ["VASP then relaxed the perfect cell and three of the defect's structures in HSE06, on the same lattice. The perfect cell's atoms hardly moved. The valence-band top is the perfect cell's highest level, moved by r²SCAN's step from its k-point to the true top, and the gap of 2.0 eV is HSE06's by our DFT code.", "With r²SCAN, VASP also relaxed the states that are stable or nearly so in a larger supercell, of 140 atoms whose images lie 12.9 Å apart, and corrected them likewise. That changed their energies by −0.04 eV at +2. HSE06 wasn't run in that cell, and its energies at those charges are given the same changes.", "As the Fermi level rises through the gap, the defect's charge goes from +2 to +1, then 0. (+2/+1) is shallow: no deeper state of its electron was found, and a hydrogen-like model with a calculated band mass of 0.36 free-electron masses binds it by roughly 0.18 eV. (+1/0) is shallow: no deeper state of its electron was found, and a hydrogen-like model with a calculated band mass of 0.36 free-electron masses binds it by roughly 0.044 eV. No negative state was found to be stable in the gap.", "Counting from the valence-band top, the study from r²SCAN's energies, in the same gap, has (+2/+1) shallow, about 0.18 eV from the conduction-band bottom by a hydrogen-like model; (+1/0) shallow, about 0.044 eV from the conduction-band bottom by a hydrogen-like model.", "At a charge of +2, it has 2 O at 2.18 Å, where Ag had 2 O at 2.10 Å, and lies 0.5 Å off the site.", "The defect's own relaxation in HSE06 gained 0.04 eV at +2, 0.03 eV at +1 and 0.05 eV at 0.", "The 4f electrons of Nd are held in the core, so any band edge, level or trapping that they would bring is left out. No run was made at a negative charge, since the search stops where PBEsol shows no level of the defect's own for more electrons, so such a state isn't ruled out."]}, "run_times": {"this_property": ["Our DFT code, r²SCAN single point (4 atoms, 256 k-points): 5 s on 4 vCPUs (AMD EPYC).", "Our DFT code, HSE06 single point with band energies (4 atoms, 432 k-points, bands at 1 k-point): 19 s on 16 vCPUs (AMD EPYC).", "Our DFT code, r²SCAN single point with band energies (4 atoms, 400 k-points, bands at 4 k-points): 6 s on 4 vCPUs (AMD EPYC).", "Our DFT code, r²SCAN DFPT Γ-point phonons, permittivity and Born charges with their ground state (4 atoms, 432 k-points, further k-points of its own for the field's response): 28 s on 4 vCPUs (AMD EPYC).", "pydefect, finite-size charge corrections, 12 runs: 2 to 4 s each on 4 vCPUs (Intel Xeon), summing to 27 s.", "Its runs, timed or not, include those on the perfect crystal, and the semilocal search for the defect's structures."]}}